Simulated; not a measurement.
{"formula": "NiRhF6", "space_group": "R-3", "property": "lattice thermal conductivity", "of": {"temperature_K": 600}, "method": {"name": "the phonons' Boltzmann equation with three-phonon, four-phonon and isotope scattering but none by spins, and wave-like tunnelling between branches, on forces from r²SCAN+U", "program": "The DFT code, phono3py 4.13 and FourPhonon 1.3, with our own scripts for the force constants", "known_error": "In our test of r²SCAN near 300 K on 7 crystals with such strongly damped phonons, it was typically a factor of 1.4 from the measured value, and mostly too low. None of those was a metal or a magnet, or held hydrogen."}, "notes": ["The crystal is taken as perfectly ordered, and any mixing of its elements on one kind of site, as in a solid solution, would usually lower the conductivity, and greatly if their masses differ widely.", "The conductivity is a mean over directions, for the perfect lattice as it is at 0 K, whether or not that survives to this temperature.", "The force constants were fitted to the forces in 170 randomly displaced supercells, with Born charges found by perturbation theory with PBEsol+U, on the crystal as relaxed in that, with a U of 6.2 eV on Ni and 3.5 eV on Rh.", "The forces are those of the ferromagnetic state that was calculated, at 0 K. Heat that the spins carry is left out, and so is their scattering of phonons. That scattering would lower the lattice's part, above all where the spins are disordered. In our test at 300 K, MnF₂, MnO and MnTe, and NiO and Fe₂O₃ with a U, came out at 0.7 to 1.4 times their measured conductivities, but Cr₂O₃ at 3.4 times.", "The strongest bonds set the cubic forces' share, which says little of a loosely held atom.", "The carriers' medians are weighted by the heat that each mode carries, and that of the free path needn't be the product of the other two. These medians follow whichever modes still carry the heat, so more scattering can raise them.", "Branches are counted from the lowest at each wavevector.", "The phonons' mesh has 1,089 wavevectors, and a listed mode's share of the heat is that of all its equivalent wavevectors together. The modes nearest Γ also stand for the longer waves that the mesh misses, so their shares, and those of the lowest frequencies, depend on the mesh. The four-phonon rates are sampled at random, so the lifetime and share of a mode that is scattered mostly that way can be far off.", "Tunnelling between branches is in the conductivity, and is left out of the shares of the heat and of the medians.", "The grains' walls are taken to scatter every phonon. The values by axis within one grain have the bulk crystal's tunnelling.", "The heat capacity and the diffusivity too are the vibrations' alone.", "Wavevectors q are in the reciprocal axes of the conventional cell.", "The remaining notes are on the crystal's structure and ground state.", "r²SCAN+U can choose the wrong magnetic order, or give one to a crystal that really has none."], "caution": "Some of these results are doubtful; see the notes after them.", "structure": {"cell": {"a": 4.933, "c": 13.535}, "sites": [["Ni", "3a", 0, 0, 0], ["Rh", "3b", 0, 0, 0.5], ["F", "18f", 0.01, 0.3584, 0.2495]], "relaxed_in": "r²SCAN+U (U = 2.4 eV on Ni)", "starting_structure": "a calculated one from the Materials Project"}, "values": {"conductivity_W_per_m_K": 4.9, "conductivity_by_axis_W_per_m_K": {"a": 4.3, "b": 4.3, "c": 6.0}, "isotopically_pure_conductivity_W_per_m_K": 4.9, "conductivity_in_100_nm_grains_W_per_m_K": 4.1, "conductivity_by_axis_within_one_100_nm_grain_W_per_m_K": {"a": 3.6, "b": 3.6, "c": 5.0}, "frequency_below_which_heat_is_carried_in_100_nm_grains_cm-1": {"50%": 76, "90%": 198}, "percent_of_heat_by_the_lowest_three_branches_in_100_nm_grains": 83, "lattice_thermal_diffusivity_mm2_per_s": 1.5, "isochoric_heat_capacity_MJ_per_m3_K": 3.3, "heat_carriers": {"median_free_path_nm": 14, "median_speed_km_per_s": 3.1, "median_lifetime_ps": 4.3, "percent_of_heat_capacity_that_carries_half_the_heat": 1.8}, "frequency_below_which_heat_is_carried_cm-1": {"50%": 68, "90%": 179}, "percent_of_heat_by_frequency_cm-1": {"0 to 50": 33, "50 to 100": 44, "100 to 150": 10, "150 to 200": 5, "200 to 250": 2, "250 to 300": 1, "300 to 350": 3, "over 350": 2}, "percent_of_heat_by_branch": {"1": 39, "2": 29, "3": 18, "4": 1, "5": 1, "6": 3, "7 to 24": 10}, "modes_that_carry_the_most_heat": [{"branch": 1, "at": "q = (1/11, 0, 0)", "equivalent_wavevectors": 6, "frequency_cm-1": 20, "speed_km_per_s": 4.1, "lifetime_ps": 34, "percent_of_heat": 4.9}, {"branch": 2, "at": "q = (1/11, 0, 0)", "equivalent_wavevectors": 6, "frequency_cm-1": 20, "speed_km_per_s": 3.9, "lifetime_ps": 21, "percent_of_heat": 2.8}, {"branch": 3, "at": "q = (1/11, 0, 0)", "equivalent_wavevectors": 6, "frequency_cm-1": 32, "speed_km_per_s": 5.1, "lifetime_ps": 12, "percent_of_heat": 2.7}, {"branch": 3, "at": "q = (0, 0, 1/3)", "equivalent_wavevectors": 2, "frequency_cm-1": 39, "speed_km_per_s": 4.7, "lifetime_ps": 18, "percent_of_heat": 1.6}, {"branch": 2, "at": "q = (0, 1/11, 1/3)", "equivalent_wavevectors": 6, "frequency_cm-1": 27, "speed_km_per_s": 3.3, "lifetime_ps": 16, "percent_of_heat": 1.6}, {"branch": 3, "at": "q = (1/11, 0, 1/3)", "equivalent_wavevectors": 6, "frequency_cm-1": 50, "speed_km_per_s": 4.7, "lifetime_ps": 7.2, "percent_of_heat": 1.4}, {"branch": 1, "at": "q = (1/11, 0, 1/3)", "equivalent_wavevectors": 6, "frequency_cm-1": 24, "speed_km_per_s": 2.3, "lifetime_ps": 30, "percent_of_heat": 1.4}, {"branch": 1, "at": "q = (2/11, 0, 0)", "equivalent_wavevectors": 6, "frequency_cm-1": 39, "speed_km_per_s": 4.0, "lifetime_ps": 12, "percent_of_heat": 1.4}], "heat_capacity_weighted_anharmonic_linewidth_percent_of_frequency": 5.2, "cubic_forces_at_classical_thermal_displacements_percent_of_harmonic": 25, "four_phonon_percent_of_heat_carrying_phonons_scattering": 15, "tunnelling_percent_of_conductivity": 11}, "ground_state": {"method": "r²SCAN+U", "program": "dft", "energy_above_hull_meV_per_atom": 0, "magnetic_order": "ferromagnetic"}, "notes_on_the_results": {"notes": ["The conductivity would be 17% higher without four-phonon scattering, and unchanged in the relaxation-time approximation.", "Our own correction for the longest sound waves, which phono3py's mesh samples poorly, gives 8% of the conductivity.", "Tunnelling isn't calculated again for the mean values without four-phonon scattering, with one isotope of each element and in grains, but is held at 0.52 W/(m K).", "By the fitted force constants, the lowest optical mode at Γ is 149 cm⁻¹, with 100% of its kinetic energy on F; and the lowest mode of the waves that double the cell, at q = (0, 1/2, 1), is 80 cm⁻¹, with 42% of its kinetic energy on Rh, 33% on F and 25% on Ni.", "At 600 K its phonons are strongly damped. Heat then also shifts their frequencies, which is left out, and can change the value by a third or more.", "A separate calculation of its harmonic spectrum, by frozen waves, found no imaginary mode at its own wavevectors.", "The remaining notes are on the crystal's structure and ground state.", "The crystal has moments on Rh, which has no U, and in our tests on such compounds the gap in r²SCAN+U was typically a third of HSE06's.", "The ground state leaves out spin–orbit coupling, which is strong on Rh, and can change or remove the moments, and with them the order and any gap."]}, "run_times": {"this_property": ["Drawing of randomly displaced supercells: 2 s on 4 vCPUs (AMD EPYC).", "r²SCAN+U single point, 174 runs (spin-polarised): from 25 s (24 atoms, 50 k-points) to 5.8 min (40 atoms, 45 k-points) on 16 vCPUs, summing to 3.0 h.", "PBEsol+U single point, 5 runs (8 atoms, spin-polarised): from 6 s (4×4×4 k-mesh, light settings) to 14 s (432 k-points) on 4 vCPUs (AMD EPYC), summing to 40 s.", "PBEsol+U search for the lowest filling of the orbitals, 2 runs (8 atoms, 3×3×3 k-mesh, spin-polarised, light settings): 3 to 17 s each on 4 vCPUs (AMD EPYC).", "PBEsol+U relaxation (8 atoms, 100 k-points, spin-polarised, 6 steps): 10 s on 4 vCPUs (AMD EPYC).", "PBEsol+U single point with band energies, 2 runs (8 atoms, 432 k-points, spin-polarised): 11 s (bands at 33 k-points) and 17 s (bands at 113 k-points) on 4 vCPUs (AMD EPYC).", "PBEsol+U DFPT permittivity and Born charges with their ground state (8 atoms, 245 k-points, spin-polarised): 88 s on 16 vCPUs (AMD EPYC).", "phono3py and FourPhonon, phonon Boltzmann transport with three-phonon scattering and randomly sampled four-phonon processes, after a fit of force constants to given forces (8 atoms, 1,089 three-phonon q-points): 2.9 min on 16 vCPUs (Intel Xeon).", "Together these used 49 vCPU-hours."]}}